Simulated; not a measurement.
{"formula": "GaPO4", "space_group": "C222_1", "property": "Seebeck coefficient against doping and temperature", "of": {"carriers": "electrons"}, "method": {"name": "Boltzmann equation at a constant relaxation time, on r²SCAN's bands with spin–orbit coupling", "program": "The DFT code and BoltzTraP2 26.3.1", "known_error": "In our only tests with gaps over 1 eV in r²SCAN, on three oxides and TiCoSb, whose gaps reach 2.2 eV, it fell short of all 14 measured coefficients, typically by a third."}, "notes": ["BoltzTraP2 interpolated the bands from 111 k-points that symmetry leaves distinct, and misses further points near the edges by about 1 meV.", "Each mass is that of one parabolic band with as many electrons and the same conductivity or Seebeck coefficient.", "The values without an axis are for grains of all orientations side by side.", "While one sign of carrier conducts, the coefficient depends on how the relaxation time changes with energy, and not on its length. The second set of values has scattering in proportion to the density of states, which in doped crystals missed measurements by more, nearly always falling short, and sometimes had the wrong sign.", "The highest power factor is sought among the dopings of 10¹⁷ to 10²¹ per cm³ that give the coefficient the carriers' own sign, and leave the Fermi level within 0.5 eV of the gap.", "Doping only moves the Fermi level in the static crystal's bands, which is crude at 10²¹ per cm³. Phonon drag and polarons are left out, and whether the crystal can be so doped or so heated isn't calculated.", "The remaining notes are on the crystal's structure and ground state.", "A real form can lie above another if it is made at high pressure or temperature. DFT can also misrank two forms, as r²SCAN puts rutile above anatase, and hcp Co above bcc.", "The gap in r²SCAN is typically 20 to 30% too narrow, by our tests."], "caution": "Some of these results are doubtful; see the notes after them.", "structure": {"cell": {"a": 6.963, "b": 6.986, "c": 6.887}, "sites": [["Ga", "4a", 0.1842, 0, 0], ["P", "4b", 0, 0.3198, 0.25], ["O", "8c", 0.0272, 0.1984, 0.0664], ["O", "8c", 0.1773, 0.4463, 0.2827]], "relaxed_in": "r²SCAN", "starting_structure": "a measured one from the Crystallography Open Database"}, "values": {"net_doping_per_cm3": [1e+18, 1e+19, 1e+20, 1e+21], "seebeck_coefficient_microvolt_per_K": {"300 K": [-411, -220, -72, null], "600 K": [-501, -306, -130, null], "900 K": [-555, -358, -173, null]}, "seebeck_coefficient_with_scattering_by_density_of_states_microvolt_per_K": {"300 K": [-362, -176, -47, null], "600 K": [-453, -259, -93, null], "900 K": [-505, -309, -130, null]}, "seebeck_coefficient_by_axis_microvolt_per_K": {"a": {"300 K": [-411, -220, -72, null], "600 K": [-501, -305, -130, null], "900 K": [-554, -358, -172, null]}, "b": {"300 K": [-411, -220, -72, null], "600 K": [-501, -305, -130, null], "900 K": [-554, -357, -172, null]}, "c": {"300 K": [-411, -220, -72, null], "600 K": [-502, -306, -130, null], "900 K": [-556, -359, -174, null]}}, "conductivity_over_relaxation_time_1e18_per_ohm_m_s": {"300 K": [0.053, 0.52, 5.1, null], "600 K": [0.051, 0.51, 5.0, null], "900 K": [0.05, 0.5, 4.9, null]}, "conductivity_over_relaxation_time_by_axis_1e18_per_ohm_m_s": {"a": {"300 K": [0.053, 0.53, 5.1, null], "600 K": [0.052, 0.51, 5.0, null], "900 K": [0.05, 0.5, 4.9, null]}, "b": {"300 K": [0.053, 0.53, 5.1, null], "600 K": [0.052, 0.51, 5.0, null], "900 K": [0.05, 0.5, 4.9, null]}, "c": {"300 K": [0.052, 0.52, 5.0, null], "600 K": [0.051, 0.51, 4.9, null], "900 K": [0.05, 0.49, 4.8, null]}}, "fermi_level_above_the_conduction_band_bottom_eV": {"300 K": [-0.06, 0.01, 0.14, null], "600 K": [-0.17, -0.05, 0.13, null], "900 K": [-0.31, -0.12, 0.1, null]}, "conductivity_mass_in_electron_masses": {"300 K": [0.54, 0.54, 0.56, null], "600 K": [0.55, 0.55, 0.57, null], "900 K": [0.56, 0.57, 0.58, null]}, "seebeck_mass_in_electron_masses": {"300 K": [0.53, 0.53, 0.53, null], "600 K": [0.53, 0.53, 0.54, null], "900 K": [0.54, 0.54, 0.54, null]}, "highest_power_factor_over_relaxation_time_1e10_W_per_m_K2_s": {"300 K": 3.0, "600 K": 8.4, "900 K": 15}, "doping_at_that_power_factor_per_cm3": {"300 K": 3e+19, "600 K": 1e+20, "900 K": 2e+20}, "seebeck_coefficient_at_that_power_factor_microvolt_per_K": {"300 K": -130, "600 K": -132, "900 K": -133}, "gap_of_these_bands_eV": 5.36}, "ground_state": {"method": "r²SCAN", "program": "dft", "energy_above_hull_meV_per_atom": 8, "magnetic_order": "none"}, "notes_on_the_results": {"notes": ["The bands have a gap of 5.36 eV, against a gap of 5.36 eV without spin–orbit coupling.", "Within 0.3 eV of their bottom, the conduction bands have minima at Γ (one valley).", "A null Seebeck coefficient at one doping is where the Fermi level would lie over 0.5 eV beyond the gap, which wasn't calculated.", "The remaining notes are on the crystal's structure and ground state.", "The crystal lies 8 meV per atom above another structure of this formula, a measured one (COD 1518035) in space group P3_121."]}, "run_times": {"this_property": ["r²SCAN+SOC single point with band energies, 3 runs (12 atoms, 72 k-points): from 13 s (bands at 27 k-points) to 21 s (bands at 62 k-points) on 16 vCPUs (AMD EPYC), summing to 48 s.", "BoltzTraP2, band interpolation and Boltzmann transport (12 atoms, 14 bands, 111 irreducible k-points): 5 s on 4 vCPUs (AMD EPYC).", "BoltzTraP2, band interpolation and search for valleys (12 atoms, 14 bands, 111 irreducible k-points): 2 s on 4 vCPUs (AMD EPYC).", "Together these used 13 vCPU-minutes."]}}